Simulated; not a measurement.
{"formula": "Ti3Ni2Pd2As4", "space_group": "Pm", "property": "band gap", "method": {"name": "HSE06, without phonons or spin–orbit coupling", "program": "dft", "known_error": "In our tests HSE06 closed several narrow gaps, of up to 0.3 eV, and an optical one of 0.75 eV. A zero can also be false where the real crystal has a lower symmetry."}, "structure": {"cell": {"a": 6.232, "b": 3.731, "c": 7.355, "beta": 91.59}, "sites": [["Ti", "1a", 0, 0, 0], ["Ti", "1a", 0.4977, 0, 0.1327], ["Ti", "1b", 0.5713, 0.5, 0.4969], ["Ni", "1a", 0.8957, 0, 0.3703], ["Ni", "1b", 0.1753, 0.5, 0.2573], ["Pd", "1a", 0.3966, 0, 0.7464], ["Pd", "1b", 0.6859, 0.5, 0.8749], ["As", "1a", 0.277, 0, 0.4265], ["As", "1a", 0.825, 0, 0.6772], ["As", "1b", 0.2708, 0.5, 0.9498], ["As", "1b", 0.7931, 0.5, 0.2021]], "relaxed_in": "r²SCAN", "starting_structure": "a calculated one from the Open Quantum Materials Database"}, "values": {"band_gap_eV": 0.0}, "ground_state": {"method": "r²SCAN", "program": "dft", "energy_above_hull_meV_per_atom": 12, "band_gap_eV": 0.0, "magnetic_order": "none"}, "notes_on_the_results": {"notes": ["The valence and conduction bands overlap, by at least 0.51 eV.", "The remaining notes are on the crystal's structure and ground state.", "The crystal lies 12 meV per atom above another structure of this formula, one from OQMD in space group Pm too but with its atoms arranged differently."]}, "run_times": {"this_property": ["HSE06 single point with band energies (11 atoms, 105 k-points, bands at 16 k-points): 85 s on 16 vCPUs (Intel Xeon)."]}}